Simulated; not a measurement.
{"formula": "C11H9CeN2O7", "space_group": "P-1", "property": "Bader charges", "method": {"name": "r²SCAN+rVV10, with Bader's analysis of the density", "program": "our DFT code", "known_error": "In our tests on over 100 crystals, our DFT code's and VASP's mean charges of an element differed by 0.01 e in the median, and by about 0.3 e at most, in perchlorates, where our DFT code's match a calculation with all the electrons."}, "notes": ["Sites are numbered by element in the order of the structure's list, and are given only where an element's atoms differ by 0.05 e or more.", "A Bader charge is not an oxidation state: in a salt it's usually smaller, and in an alloy it also counts how the atoms share the space.", "Our own script averages the atoms' charges, and gives any maximum of the density on a bond between two like atoms of a non-metal or metalloid to those atoms.", "The remaining notes are on the crystal's structure and ground state.", "r²SCAN leaves the 4f electron of trivalent Ce at the Fermi level, which can make an insulator a metal. A partly filled 4f shell has several states in r²SCAN, and a calculation can end in one that is up to 0.1 eV per atom above the lowest.", "r²SCAN+rVV10 can choose the wrong magnetic order, or give one to a crystal that really has none."], "caution": "The crystal's structure or ground state is in some doubt; see the notes after the results.", "values": {"mean_charges_e": {"N": -1.34, "H": 0.27, "Ce": 2.29, "C": 0.63, "O": -1.28}, "charges_of_unlike_sites_e": {"N1": -1.31, "N2": -1.38, "H1": 0.15, "H2": 0.1, "H3": 0.55, "H4": 0.63, "H5": 0.08, "H6": 0.14, "H7": 0.65, "H8": 0.04, "H9": 0.05, "C1": 1.74, "C2": 0.41, "C3": 1.11, "C4": -0.02, "C5": 0.02, "C6": 0.43, "C7": -0.01, "C8": 0.01, "C9": 1.66, "C10": -0.05, "C11": 1.67}, "mean_basin_volumes_Å3": {"N": 14.1, "H": 4.8, "Ce": 17.0, "C": 8.3, "O": 15.7}}, "structure": {"cell": {"a": 7.449, "b": 8.798, "c": 9.684, "alpha": 86.08, "beta": 86.81, "gamma": 85.96}, "sites": [["N", "2i", 0.1231, 0.3015, 0.2157], ["N", "2i", 0.1403, 0.7543, 0.8597], ["H", "2i", 0.091, 0.7669, 0.6443], ["H", "2i", 0.204, 0.7157, 0.1512], ["H", "2i", 0.2759, 0.7753, 0.8512], ["H", "2i", 0.2865, 0.7228, 0.4554], ["H", "2i", 0.3327, 0.1106, 0.7284], ["H", "2i", 0.3918, 0.4007, 0.0143], ["H", "2i", 0.3698, 0.8858, 0.4456], ["H", "2i", 0.3756, 0.0377, 0.8998], ["H", "2i", 0.4663, 0.8499, 0.1989], ["Ce", "2i", 0.3491, 0.3588, 0.3978], ["C", "2i", 0.017, 0.3469, 0.6425], ["C", "2i", 0.0369, 0.7128, 0.9758], ["C", "2i", 0.0397, 0.7429, 0.7494], ["C", "2i", 0.0638, 0.3497, 0.791], ["C", "2i", 0.073, 0.6966, 0.1151], ["C", "2i", 0.1298, 0.3208, 0.0724], ["C", "2i", 0.2334, 0.3834, 0.838], ["C", "2i", 0.2649, 0.37, 0.9791], ["C", "2i", 0.3834, 0.4434, 0.7465], ["C", "2i", 0.4375, 0.063, 0.797], ["C", "2i", 0.475, 0.0773, 0.2637], ["O", "2i", 0.1215, 0.2717, 0.5612], ["O", "2i", 0.1342, 0.5922, 0.3915], ["O", "2i", 0.3595, 0.4867, 0.619], ["O", "2i", 0.3691, 0.066, 0.3701], ["O", "2i", 0.3821, 0.78, 0.4875], ["O", "2i", 0.4671, 0.5423, 0.2035], ["O", "2i", 0.4872, 0.7923, 0.79]], "relaxed_in": "r²SCAN+rVV10", "starting_structure": "a measured one from the Crystallography Open Database"}, "ground_state": {"method": "r²SCAN+rVV10", "program": "our DFT code", "energy_above_hull_meV_per_atom": 151, "magnetic_order": "ferromagnetic", "kind_of_order_is_decided_in_this_method": false}, "notes_on_the_results": {"notes": ["The basins leave out 9% of the cell, where the density is under 0.001 electrons per bohr³.", "The remaining notes are on the crystal's structure and ground state.", "The magnetic order is undecided, since the lowest states are too close to rank with confidence.", "The gap depends on the order: in r²SCAN+rVV10 and on the same k-points, another state, with opposed spins and no net moment, has a gap that is 0.06 eV wider.", "Beside the open 4f shell of trivalent Ce, the gap in r²SCAN+rVV10 usually opens at the 4f levels, and one of this size was typically a third of HSE06's in our tests."]}, "run_times": {"this_property": ["Our DFT code, r²SCAN+rVV10 single point with Bader charges (60 atoms, 72 k-points, spin-polarised): 6.3 min on 16 vCPUs (AMD EPYC)."]}}